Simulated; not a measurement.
{"formula": "FrBaVSe4", "space_group": "P2_1/m", "property": "electric field gradients and quadrupole couplings", "method": {"name": "r²SCAN+rVV10", "program": "dft", "known_error": "In our tests on 74 crystals, 83 quadrupole couplings of various elements lay typically 10% from the measured ones, and within 25% four times in five, though small ones can be far off."}, "notes": ["The gradients are for atoms at rest. Vzz is the tensor's principal value of largest size. A coupling is the size of eQVzz/h, for the isotope's tabulated quadrupole moment Q (Stone, IAEA, INDC(NDS)-0833, 2021). A site's number counts its element's sites in the structure's order.", "We haven't compared a gradient at Fr with measurement, so the known error doesn't cover it.", "The values leave out spin–orbit coupling.", "The remaining notes are on the crystal's structure and ground state.", "Nearly all the compounds of Fr from which the hull is built are copies of like elements' compounds, so a missing competing phase is likelier than usual.", "The gap in r²SCAN+rVV10 is typically 20 to 30% too narrow, by our tests."], "caution": "Some of these results are doubtful; see the notes after them.", "values": {"sites": {"Fr": {"Vzz_1e21_V_per_m2": 7.95, "asymmetry": 0.43}, "Ba": {"Vzz_1e21_V_per_m2": 6.75, "asymmetry": 0.71, "isotope": "137Ba", "quadrupole_coupling_size_MHz": 38.5, "highest_NQR_line_MHz": 20.8}, "V": {"Vzz_1e21_V_per_m2": -1.55, "asymmetry": 0.53, "Vzz_axis": "at 20° to its shortest bond (to Se)", "isotope": "51V", "quadrupole_coupling_size_MHz": 1.95, "highest_NQR_line_MHz": 0.405}, "Se1": {"Vzz_1e21_V_per_m2": 3.16, "asymmetry": 0.39}, "Se2": {"Vzz_1e21_V_per_m2": 4.11, "asymmetry": 0.85}, "Se3": {"Vzz_1e21_V_per_m2": 2.0, "asymmetry": 0.39}}}, "structure": {"cell": {"a": 6.752, "b": 7.139, "c": 10.327, "beta": 110.64}, "sites": [["Fr", "2e", 0.1589, 0.25, 0.4078], ["Ba", "2e", 0.2833, 0.25, 0.975], ["V", "2e", 0.6619, 0.25, 0.7961], ["Se", "2e", 0.8373, 0.25, 0.0319], ["Se", "2e", 0.8871, 0.25, 0.6791], ["Se", "4f", 0.4489, 0.5045, 0.7415]], "relaxed_in": "r²SCAN+rVV10", "starting_structure": "a guess, made by putting other elements into another crystal's structure, with its cell estimated from like compounds, by learned potentials and a fit to DFT's volumes"}, "ground_state": {"method": "r²SCAN+rVV10", "program": "dft", "energy_above_hull_meV_per_atom": 0, "magnetic_order": "none"}, "notes_on_the_results": {"notes": ["By Löwdin's projections, V's d orbitals hold 3.75 electrons, and dxy + dx²−y² − (dxz + dyz)/2 − dz² is −0.07, with z along the axis of Vzz. These counts move charge from anions to cations, so they compare only between sites with like neighbours, and to about 0.03 electron. A positive imbalance makes Vzz more positive, but uneven p orbitals, which aren't counted, often outweigh it.", "Where the asymmetry is near 1, Vzz's sign and axis say little."]}, "run_times": {"this_property": ["r²SCAN+rVV10 single point with electric field gradients (14 atoms, 90 k-points): 33 s on 16 vCPUs (Intel Xeon).", "r²SCAN+rVV10 single point (14 atoms, 90 k-points): 55 s on 16 vCPUs (Intel Xeon).", "Together these used 23 vCPU-minutes."]}}